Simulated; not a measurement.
{"material": "amorphous SiO₂/largely crystalline HfO₂ with an oxide layer of 50% B and 50% Ca", "family": "dipole layers between amorphous silica and largely crystalline hafnia", "design": {"dopant": "Ca", "codopant": "B", "share": 50}, "added_cations_1e14_per_cm2": {"B": 3.63, "Ca": 3.63}, "method": "Learned potentials made this structure. NEP89 quenched the two films, and PET-MAD relaxed them, and then, with every mass set to 25 u, melted the middle of the stack at 5000 K, held it at 3200 K for 4.5 ps, cooled it to 1400 K in 9 ps and then to 100 K, and relaxed it. r²SCAN at 500 eV (PAW, Γ point, dipole correction) then relaxed it for up to 12 steps, towards 0.12 eV/Å. Atoms tagged 0 stayed where the potentials put them, and those tagged 2 moved as one body. The undoped stacks' and crystalline oxides' values were calculated beforehand in the DFT code, with the same PAW files. A threshold shift is the vacuum step of a blank, which is the same stack with a layer of HfO₂, less this stack's.", "check_against_measurements": "This method missed its check: for six elements, differences between mean shifts were 0.32 V off, where 0.25 was allowed and predicting no change gives 0.44. That supports a large change's direction, and not its size. The other quantities are unchecked. No measured shift was compared for B. No measured shift was compared for Ca.", "limits": "There is no silicon channel, gate metal or fixed charge, and the layer was put at the interface by hand. The potentials have no explicit long-range electrostatics. PET-MAD's energies favour large dipoles more than r²SCAN's do, so it probably exaggerates differences between layers. The slab's free faces can set its gap. The melt's height is fixed by an assumed volume for each oxide, which the added thickness mostly repeats.", "note": "This is one small glass. Its step scatters from glass to glass by 0.6 to 1.2 V, depending on the layer, so only the mean of many is a prediction. A state's shares are as the DFT code divides it among the atoms, and another division would give other shares.", "zero_of_the_shifts": "The blank only adds HfO₂ to HfO₂, which should shift nothing, yet its vacuum step lies 0.26 ± 0.05 V from that of the stack with no layer, for an unknown cause. So the zero of these shifts is unsure by about that much, and those from the blank were mostly more negative than the measured ones.", "threshold_shift_of_all_cells_V": {"mean": -0.657, "standard_error": 0.076, "cells": 128, "mean_from_the_stack_with_no_layer": -0.392}, "r2SCAN": {"vacuum_step_hafnia_less_silica_eV": -2.272, "slab_gap_eV": 2.998, "highest_filled_state_shares": {"Si": 0.02, "O": 0.96, "Hf": 0.01, "B": 0.0, "Ca": 0.01}, "lowest_empty_state_shares": {"Si": 0.0, "O": 0.38, "Hf": 0.61, "B": 0.01, "Ca": 0.0}, "threshold_shift_V": 1.031, "largest_force_left_eV_per_angstrom": 0.118, "dopants": {"B": {"effective_coordination_number": 2.94, "oxygen_bond_angstrom": 1.372, "share_of_its_oxygens_on_Si": 0.08, "share_of_its_oxygens_on_Hf": 0.92}, "Ca": {"effective_coordination_number": 4.73, "oxygen_bond_angstrom": 2.34, "share_of_its_oxygens_on_Si": 0.64, "share_of_its_oxygens_on_Hf": 0.57}}, "Si_O_Si_bridges": 41, "oxygens_on_one_Si": 14, "O_O_bonds": 0}, "structure_from_the_learned_potentials": {"cell_angstrom": [10.5, 10.5, 29.0], "elements": "Si Si O O O O Si Si O Si Si Si O O Si O O O O O Si Si Si O Si Si O O Si Si O Si O O O O O Si Si O O O O O O O O O O O Si O Si O O O Si O O O Si O O O O O O O O Si Si O O O O O Hf Hf Hf O O O Hf O O O O O Hf O Hf O Hf O O O O Hf O O Hf O Hf Hf Hf O O Hf Hf O Hf O O O O O Hf O O O O O Hf Hf Hf O Hf O Hf O O O O O O Hf O O O O O Hf O Hf O O B Ca O O O B O O O O B B O Ca Ca Ca", "tags": "111011101000100000101010100111110001000011100110010010100101111001100101112111111212122221212121122212221112112222121112212121122211112222221121111111111111111111", "positions_angstrom": [[0.53, 9.406, 13.564], [8.009, 1.158, 9.381], [2.086, 5.757, 9.791], [2.651, 1.291, 7.42], [4.947, 9.299, 13.769], [9.742, 9.799, 14.519], [5.978, 8.087, 13.547], [8.625, 1.405, 6.31], [9.232, 2.601, 13.898], [2.862, 2.906, 7.35], [1.826, 6.92, 8.703], [10.411, 3.842, 6.26], [7.063, 7.657, 10.23], [6.499, 3.457, 7.584], [7.624, 4.631, 7.628], [4.256, 3.054, 6.429], [7.015, 5.874, 6.804], [8.949, 10.359, 5.888], [5.732, 6.968, 14.729], [7.37, 8.236, 5.762], [0.15, 0.658, 11.078], [3.783, 0.12, 7.457], [3.386, 4.783, 9.987], [3.461, 9.398, 6.426], [8.6, 8.664, 14.919], [7.291, 8.768, 8.968], [8.755, 1.414, 7.953], [8.746, 2.558, 16.557], [9.847, 3.26, 12.5], [7.562, 3.965, 10.463], [0.297, 2.043, 11.941], [6.019, 6.465, 10.838], [2.096, 7.242, 5.557], [6.136, 8.044, 8.078], [7.091, 1.838, 5.824], [4.712, 5.835, 9.992], [9.135, 4.276, 7.173], [0.604, 6.722, 6.044], [6.324, 7.329, 6.614], [3.176, 3.6, 8.809], [4.413, 4.241, 13.836], [0.095, 9.901, 12.077], [7.128, 2.439, 9.931], [7.843, 4.937, 9.191], [9.776, 2.42, 5.678], [7.531, 8.511, 13.662], [1.638, 8.356, 9.455], [1.421, 3.504, 6.843], [3.222, 7.095, 7.88], [8.811, 3.534, 11.326], [3.409, 7.758, 6.402], [8.639, 8.682, 8.009], [8.558, 3.454, 15.194], [4.869, 7.239, 5.893], [3.122, 9.462, 11.464], [10.0, 7.893, 5.779], [8.78, 8.806, 6.36], [1.412, 0.415, 10.073], [7.026, 10.352, 9.216], [6.987, 3.612, 14.96], [2.975, 4.155, 13.072], [6.699, 5.044, 11.337], [2.31, 2.756, 13.533], [5.224, 0.85, 7.233], [3.758, 9.966, 8.918], [10.432, 4.689, 12.845], [3.319, 4.064, 11.424], [0.204, 5.249, 5.424], [0.657, 6.54, 7.661], [2.513, 9.657, 10.005], [5.748, 2.313, 6.712], [9.207, 0.745, 10.362], [1.286, 2.994, 16.521], [4.064, 5.97, 19.038], [8.022, 2.418, 23.571], [3.409, 7.3, 15.348], [7.604, 9.709, 18.131], [5.039, 4.061, 19.128], [5.038, 7.76, 19.422], [8.751, 6.563, 19.01], [4.177, 3.254, 17.428], [2.772, 5.923, 23.565], [10.427, 7.568, 19.388], [10.463, 2.421, 23.514], [9.454, 3.925, 19.333], [8.024, 5.917, 23.566], [2.765, 9.422, 23.568], [10.417, 7.674, 21.557], [9.168, 7.67, 23.144], [1.415, 5.442, 16.032], [6.581, 9.418, 22.044], [3.83, 2.445, 19.738], [9.169, 0.667, 23.146], [6.534, 6.061, 19.889], [7.694, 4.165, 21.754], [1.79, 10.26, 14.124], [9.364, 9.201, 18.984], [3.915, 0.669, 23.144], [5.167, 0.668, 21.559], [7.696, 0.666, 21.758], [2.422, 2.325, 18.193], [5.168, 7.667, 21.557], [3.915, 7.671, 23.141], [3.918, 4.17, 23.145], [10.412, 0.57, 19.445], [6.177, 0.549, 17.778], [1.109, 2.229, 19.846], [1.332, 5.923, 22.038], [0.268, 5.969, 14.331], [6.572, 4.151, 17.873], [6.582, 5.917, 22.043], [7.695, 7.669, 21.756], [5.167, 4.168, 21.561], [10.419, 0.669, 21.558], [1.137, 9.381, 19.956], [10.464, 5.922, 23.511], [2.941, 6.372, 17.241], [3.593, 0.598, 17.845], [2.025, 4.556, 18.04], [2.445, 7.673, 21.75], [2.446, 0.672, 21.752], [6.778, 7.673, 18.247], [6.58, 2.415, 22.044], [5.114, 3.46, 15.488], [1.329, 9.422, 22.039], [6.426, 2.446, 19.849], [5.014, 0.752, 19.431], [10.459, 9.422, 23.513], [1.332, 2.421, 22.041], [2.77, 2.422, 23.57], [6.402, 9.52, 19.903], [2.232, 5.566, 13.384], [3.975, 8.207, 17.687], [4.668, 1.613, 15.002], [5.206, 9.418, 23.511], [9.168, 4.166, 23.141], [5.212, 2.418, 23.518], [5.214, 5.922, 23.517], [8.017, 9.418, 23.576], [2.446, 4.171, 21.754], [4.578, 5.541, 16.257], [8.022, 2.937, 18.359], [10.418, 4.167, 21.555], [2.481, 9.464, 18.37], [1.126, 0.511, 17.858], [5.489, 7.257, 12.185], [7.424, 6.701, 19.012], [3.061, 7.699, 12.976], [9.389, 7.309, 15.165], [8.6, 1.027, 18.813], [7.754, 9.311, 16.182], [1.449, 4.307, 16.809], [9.464, 4.748, 15.321], [0.582, 5.65, 19.991], [0.853, 7.83, 13.506], [3.843, 9.468, 19.847], [4.59, 6.606, 15.365], [10.282, 4.543, 20.156], [1.4, 7.663, 17.996], [5.073, 10.217, 15.904], [3.575, 0.729, 13.084], [0.754, 1.671, 14.777]]}, "structure_after_r2SCAN": {"cell_angstrom": [10.5, 10.5, 29.0], "elements": "Si Si O O O O Si Si O Si Si Si O O Si O O O O O Si Si Si O Si Si O O Si Si O Si O O O O O Si Si O O O O O O O O O O O Si O Si O O O Si O O O Si O O O O O O O O Si Si O O O O O Hf Hf Hf O O O Hf O O O O O Hf O Hf O Hf O O O O Hf O O Hf O Hf Hf Hf O O Hf Hf O Hf O O O O O Hf O O O O O Hf Hf Hf O Hf O Hf O O O O O O Hf O O O O O Hf O Hf O O B Ca O O O B O O O O B B O Ca Ca Ca", "tags": "111011101000100000101010100111110001000011100110010010100101111001100101112111111212122221212121122212221112112222121112212121122211112222221121111111111111111111", "positions_angstrom": [[0.795, 9.296, 13.474], [8.06, 1.122, 9.391], [2.156, 5.763, 9.795], [2.651, 1.291, 7.42], [5.24, 9.173, 13.734], [10.022, 9.58, 14.483], [6.257, 7.964, 13.437], [8.625, 1.405, 6.31], [9.482, 2.502, 13.722], [2.862, 2.906, 7.35], [1.826, 6.92, 8.703], [10.411, 3.842, 6.26], [7.146, 7.616, 10.192], [6.499, 3.457, 7.584], [7.624, 4.631, 7.628], [4.256, 3.054, 6.429], [7.015, 5.874, 6.804], [8.949, 10.359, 5.888], [6.139, 6.828, 14.612], [7.37, 8.236, 5.762], [0.246, 0.61, 11.013], [3.783, 0.12, 7.457], [3.463, 4.787, 9.936], [3.461, 9.398, 6.426], [8.886, 8.422, 14.754], [7.291, 8.768, 8.968], [8.755, 1.414, 7.953], [9.156, 2.234, 16.351], [10.048, 3.238, 12.348], [7.643, 3.94, 10.456], [0.485, 2.045, 11.753], [6.121, 6.398, 10.764], [2.096, 7.242, 5.557], [6.136, 8.044, 8.078], [7.091, 1.838, 5.824], [4.812, 5.813, 9.912], [9.135, 4.276, 7.173], [0.604, 6.722, 6.044], [6.324, 7.329, 6.614], [3.176, 3.6, 8.809], [4.727, 4.105, 13.718], [0.242, 9.884, 12.06], [7.208, 2.409, 9.974], [7.843, 4.937, 9.191], [9.776, 2.42, 5.678], [7.817, 8.398, 13.484], [1.636, 8.336, 9.468], [1.421, 3.504, 6.843], [3.222, 7.095, 7.88], [8.982, 3.59, 11.224], [3.409, 7.758, 6.402], [8.639, 8.682, 8.009], [8.957, 3.288, 15.106], [4.869, 7.239, 5.893], [3.206, 9.388, 11.439], [10.0, 7.893, 5.779], [8.78, 8.806, 6.36], [1.477, 0.36, 9.999], [7.026, 10.352, 9.216], [7.412, 3.6, 14.893], [3.273, 4.036, 12.986], [6.767, 4.988, 11.344], [2.605, 2.637, 13.438], [5.224, 0.85, 7.233], [3.758, 9.966, 8.918], [10.663, 4.644, 12.753], [3.512, 4.024, 11.347], [0.204, 5.249, 5.424], [0.657, 6.54, 7.661], [2.558, 9.606, 9.997], [5.748, 2.313, 6.712], [9.263, 0.663, 10.356], [1.828, 2.652, 16.447], [4.674, 5.594, 18.97], [8.7, 2.038, 23.438], [3.812, 7.01, 15.287], [8.234, 9.373, 18.016], [5.672, 3.732, 19.032], [5.692, 7.377, 19.28], [9.403, 6.178, 18.91], [4.785, 2.979, 17.3], [3.45, 5.543, 23.432], [11.058, 7.208, 19.27], [11.141, 2.041, 23.381], [10.11, 3.51, 19.21], [8.702, 5.537, 23.434], [3.443, 9.042, 23.436], [11.095, 7.294, 21.425], [9.846, 7.29, 23.011], [1.906, 5.116, 15.977], [7.259, 9.038, 21.911], [4.483, 2.089, 19.596], [9.847, 0.287, 23.013], [7.179, 5.7, 19.771], [8.372, 3.785, 21.622], [2.024, 10.191, 14.02], [10.019, 8.834, 18.796], [4.593, 0.289, 23.011], [5.845, 0.288, 21.427], [8.374, 0.286, 21.625], [3.062, 1.966, 18.04], [5.846, 7.287, 21.424], [4.593, 7.291, 23.008], [4.596, 3.79, 23.013], [11.09, 0.195, 19.304], [6.88, 0.32, 17.715], [1.786, 1.852, 19.72], [2.01, 5.543, 21.905], [0.651, 5.785, 14.284], [7.227, 3.856, 17.84], [7.26, 5.537, 21.91], [8.373, 7.289, 21.623], [5.845, 3.788, 21.428], [11.097, 0.289, 21.426], [1.796, 9.012, 19.832], [11.142, 5.542, 23.378], [3.477, 5.995, 17.172], [4.28, 0.247, 17.712], [2.612, 4.192, 17.95], [3.123, 7.294, 21.617], [3.125, 0.292, 21.62], [7.445, 7.299, 18.124], [7.259, 2.035, 21.911], [5.539, 3.311, 15.311], [2.007, 9.043, 21.906], [7.093, 2.076, 19.751], [5.667, 0.414, 19.316], [11.137, 9.043, 23.381], [2.01, 2.042, 21.908], [3.448, 2.042, 23.437], [7.067, 9.153, 19.756], [2.526, 5.437, 13.34], [4.614, 7.804, 17.602], [5.146, 1.466, 14.826], [5.884, 9.038, 23.379], [9.847, 3.787, 23.009], [5.89, 2.038, 23.385], [5.892, 5.542, 23.384], [8.695, 9.038, 23.444], [3.124, 3.791, 21.622], [5.128, 5.319, 16.139], [8.625, 2.56, 18.234], [11.096, 3.788, 21.423], [3.167, 9.104, 18.251], [1.804, 0.145, 17.738], [5.618, 7.187, 12.121], [8.076, 6.324, 18.882], [3.338, 7.612, 12.936], [9.626, 7.03, 14.961], [9.297, 0.662, 18.648], [8.055, 9.023, 16.046], [1.979, 3.972, 16.735], [10.012, 4.45, 15.334], [1.223, 5.276, 19.858], [1.152, 7.722, 13.423], [4.505, 9.109, 19.734], [5.03, 6.401, 15.258], [10.939, 4.155, 20.017], [2.026, 7.328, 17.894], [5.8, 10.153, 15.768], [3.872, 0.591, 13.035], [1.011, 1.605, 14.636]]}, "run_times": ["melt and quench of 2 cells with the learned potential PET-MAD, 64 runs (162 atoms): 2,116 to 6,489 s each on 4 vCPUs (AMD EPYC, Intel Xeon).", "r²SCAN relaxation, 128 runs (162 atoms): 113 to 1,052 s each on 16 vCPUs (AMD EPYC, Intel Xeon).", "HSE06 single point, 4 runs (162 atoms): 430 to 796 s each on 16 vCPUs (AMD EPYC, Intel Xeon)."]}